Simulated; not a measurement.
{"formula": "LaRh2", "space_group": "Fd-3m", "property": "plasma frequency and Fermi velocity", "method": {"name": "r²SCAN", "program": "The DFT code and BoltzTraP2 26.3.1", "known_error": "In our tests on 28 metals, its plasma frequencies missed the measured ones by 13% in the median and were mostly too high, most of all in the magnets Fe and FeSn, at 1.7 and 2.6 times the measured."}, "notes": ["BoltzTraP2 interpolated the bands from 165 irreducible k-points. The sums over the Fermi surface are at 300 K, without spin–orbit coupling. The plasma frequency is Drude's, unscreened. All electrons are taken to have one mean free path λ, which isn't calculated. Correlations that make electrons heavier are left out."], "structure": {"origin_choice": 2, "cell": {"a": 7.651}, "sites": [["La", "8a", 0.125, 0.125, 0.125], ["Rh", "16d", 0.5, 0.5, 0.5]], "relaxed_in": "r²SCAN", "starting_structure": "a measured one from the Crystallography Open Database"}, "values": {"plasma_frequency_eV": 3.69, "rms_fermi_velocity_1e5_m_per_s": 4.83, "resistivity_times_mean_free_path_1e-16_ohm_m2": 17.9}, "ground_state": {"method": "r²SCAN", "program": "dft", "energy_above_hull_meV_per_atom": 0, "magnetic_order": "none"}, "run_times": {"this_property": ["r²SCAN single point with band energies, 5 runs (6 atoms, 432 k-points): from 8 s (bands at 165 k-points) to 25 s (bands at 320 k-points) on 4 vCPUs, summing to 69 s.", "BoltzTraP2, band interpolation and Boltzmann transport, 3 runs (6 atoms, 5 bands): from 5 s (72 irreducible k-points) to 6 s (35 irreducible k-points) on 4 vCPUs (Intel Xeon), summing to 16 s.", "Together these used 5.7 vCPU-minutes."]}}